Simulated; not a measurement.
{"material": "P6₃/mmc V₂AlC(10-10) on Pnma PtSi(101)", "family": "joints between two conductors", "design": {"substrate": "PtSi", "film": "V2AlC", "fit": 1}, "method": "One abrupt interface between two stoichiometric slabs in vacuum, at 0 K, with the film strained to the substrate. Indices are on the axes of each space group's standard setting. Each crystal was relaxed beforehand in r²SCAN+rVV10 in VASP. The learned potential PET-MAD ranked its faces and endings, and with D3 chose the arrangement, and but for magnetic metals and some other magnets set the film's thinning and inner displacements and each slab's far face, which DFT holds as they are. r²SCAN+rVV10 in our DFT code (PAW, 480 eV, dipole correction) relaxed up to 6 Å on each side of the interface, and the same atoms of each slab alone, for up to three pairs of endings. The values are those of the pair with the highest work of separation less the cost of its two cuts, which is the potential's less what the bare slabs gain in DFT.", "check_against_measurements": {"summary": "The works were compared with published values for 30 pairs. The 6 pairs of solid elements, whose values rest on estimated surface energies, were 0.27 J/m² off (root mean square), but the 24 of a metal on a carbide, nitride or boride, mostly measured as liquid drops and then raised by 28% (the median by which the solid metals' calculated surface energies exceed their liquids' measured surface tensions), were 1.3 J/m² too high on average, and their differences hardly beat predicting none (1.15 against 1.26 J/m²). The work functions of 41 faces, nearly all of elements, were 0.31 eV off, and 0.11 eV too low on average. Works between other compounds, and the distance, are unchecked. About a fifth of the library was added after this comparison: most of its magnets, ordered alloys and semimetals, every crystal of over 24 atoms, and those with Pr, Nd or a noble gas.", "properties": {"work of separation": {"bar": "missed, with an error in a change of 1.18 J/m², against a bar of 0.45 and 1.44 for predicting no change", "least_change_taken_as_resolved": "1.45 J/m²"}, "contact potential": {"bar": "missed, with an error in a change of 0.41 eV, against a bar of 0.30 and 0.82 for predicting no change", "least_change_taken_as_resolved": "0.45 eV"}}}, "warnings": ["Nothing tests how far the two crystals would react in time, or whether this interface could be grown. Other faces, endings or oxygen contents can give very different values."], "caution": "Some of these results are doubtful; see the notes after them.", "substrate": {"formula": "PtSi", "space_group": "Pnma", "lattice_lengths_A": [5.611, 3.606, 5.932], "face": "(101)", "cells_in_the_ending": 1, "outer_planes_before_relaxing": "Pt₂Si, Si at 0.9 Å, Si at 1.7 Å, Pt₂Si at 2.5 Å", "on_the_relaxed_bare_face": "each element's outermost atom lies at a depth of 0.0 Å for Si and 0.3 Å for Pt", "bare_work_function_eV": 5.1}, "film": {"formula": "V2AlC", "space_group": "P6_3/mmc", "lattice_lengths_A": [2.88, 2.88, 13.097], "face": "(10-10)", "cells_in_the_ending": 1, "outer_planes_before_relaxing": "Al, V₂ at 0.8 Å, C₂ at 1.7 Å, V₂Al at 2.5 Å", "on_the_relaxed_bare_face": "each element's outermost atom lies at a depth of 0.0 Å for Al, 0.9 Å for V and 1.3 Å for C", "note": "The lattice lengths are the unstrained crystal's, and the bare levels the strained film's.", "bare_work_function_eV": 4.37}, "fit": "3 cells of V₂AlC(10-10) on 4 of PtSi(101), with [1-210] along [1-1-1], in 117.8 Å² and 216 atoms; the film is strained by +3.4% and +0.7% in the plane and −0.5% along its normal", "values": {"work_of_separation_J_per_m2": 2.35, "shortest_distance_across_A": 1.92, "contact_potential_eV": -0.74}, "standard_errors": {}, "definitions": {"work_of_separation_J_per_m2": "The energy to part the interface into two relaxed slabs, with the film still strained.", "shortest_distance_across_A": "The shortest distance between an atom of the substrate and one of the film.", "contact_potential_eV": "The film's work function less the substrate's, on the bare faces that join."}, "search": ["the learned potential PET-MAD, with D3's dispersion, relaxed 32 placings, and has a work of separation of 2.40 J/m² for this one", "PtSi ends, before relaxing and in one cell of its face, in Pt₂Si, Si at 0.9 Å, Si at 1.7 Å, Pt₂Si at 2.5 Å", "V₂AlC ends, before relaxing and in one cell of its face, in Al, V₂ at 0.8 Å, C₂ at 1.7 Å, V₂Al at 2.5 Å"], "other_endings": [], "bonding": "shortest distance across 1.92 Å (C–Si, the film's atom first); contacts within 1.17 times their covalent radii and 0.7 Å of both atoms' shortest: C–Si 1.7 per nm² at 1.92–1.94 Å, Al–Pt 3.4 per nm² at 2.48–2.53 Å, V–Pt 8.5 per nm² at 2.50–3.24 Å, V–Si 5.1 per nm² at 2.59–2.98 Å, Al–Si 1.7 per nm² at 2.62–2.67 Å", "structure": {"cell_A": [[3.606, 8.165, 0.0], [-10.818, 8.165, 0.0], [0.0, 0.0, 38.4]], "symbols": "Pt Pt Si Si Si Si Pt Pt Pt Pt Si Si Si Si Pt Pt Pt Pt Si Si Si Si Pt Pt Pt Pt Si Si Si Si Pt Pt Pt Pt Si Si Si Si Pt Pt Pt Pt Si Si Si Si Pt Pt Pt Pt Si Si Si Si Pt Pt Pt Pt Si Si Si Si Pt Pt Pt Pt Si Si Si Si Pt Pt Pt Pt Si Si Si Si Pt Pt Pt Pt Si Si Si Si Pt Pt Pt Pt Si Si Si Si Pt Pt Al V V C C V V Al V V Al C C V V Al V V Al C C V V Al V V Al C C V V Al V V Al C C V V Al Al V V C C V V Al V V Al C C V V Al V V Al C C V V Al V V Al C C V V Al V V Al C C V V Al Al V V C C V V Al V V Al C C V V Al V V Al C C V V Al V V Al C C V V Al V V Al C C V V Al", "substrate_atoms": 96, "positions_from_the_learned_potential_A": [[-4.51, 12.52, 7.08], [-6.31, 8.37, 7.12], [-6.31, 14.11, 6.99], [-6.31, 10.74, 7.65], [-4.51, 8.65, 8.55], [-4.5, 13.4, 9.23], [-4.51, 10.95, 9.48], [-6.3, 14.97, 9.51], [-4.5, 8.56, 11.0], [-6.32, 12.61, 11.06], [-6.31, 10.2, 11.18], [-6.31, 14.99, 11.88], [-4.51, 12.91, 12.66], [-4.47, 9.55, 13.36], [-8.07, 7.12, 13.46], [-6.37, 11.17, 13.47], [-4.62, 12.93, 14.95], [-6.24, 8.83, 15.05], [-6.36, 14.63, 15.19], [-6.29, 11.17, 15.86], [-4.51, 9.14, 17.03], [-4.44, 13.99, 17.09], [-4.44, 11.57, 17.32], [-9.83, 7.55, 17.32], [-4.51, 4.35, 7.08], [-2.71, 8.37, 7.12], [-6.31, 5.94, 6.99], [-2.71, 10.74, 7.65], [-0.9, 8.65, 8.55], [-4.5, 5.23, 9.23], [-0.91, 10.95, 9.48], [-6.3, 6.8, 9.51], [-0.9, 8.56, 11.0], [-2.71, 12.61, 11.06], [-2.7, 10.2, 11.18], [-6.31, 6.82, 11.88], [-4.51, 4.74, 12.66], [-0.89, 9.53, 13.38], [-4.46, 7.14, 13.5], [-2.69, 11.16, 13.57], [-4.45, 4.7, 15.01], [-2.65, 8.82, 15.22], [-6.24, 6.29, 15.14], [-2.48, 11.19, 16.02], [-0.8, 9.13, 17.01], [-4.3, 5.71, 18.4], [-4.42, 3.4, 17.66], [-6.23, 7.3, 17.32], [-8.12, 12.52, 7.08], [-9.92, 8.37, 7.12], [0.9, 5.94, 6.99], [0.9, 2.58, 7.65], [-8.11, 8.65, 8.55], [-8.11, 13.4, 9.23], [-8.12, 10.95, 9.48], [0.91, 6.8, 9.51], [-8.11, 8.56, 11.0], [0.9, 4.45, 11.06], [-9.91, 10.2, 11.18], [0.9, 6.82, 11.88], [-8.11, 12.91, 12.66], [-8.12, 9.54, 13.3], [2.66, 7.13, 13.48], [0.86, 3.07, 13.48], [-8.15, 13.0, 15.06], [-9.89, 8.88, 14.88], [0.87, 6.47, 15.44], [0.71, 2.89, 15.94], [-8.16, 9.14, 16.6], [-8.07, 13.93, 17.45], [-8.18, 11.43, 17.29], [0.96, 7.43, 17.64], [-0.91, 4.35, 7.08], [0.9, 8.37, 7.12], [-2.71, 5.94, 6.99], [-2.71, 2.58, 7.65], [2.7, 8.65, 8.55], [-0.89, 5.23, 9.23], [-0.91, 2.79, 9.48], [-2.7, 6.8, 9.51], [2.71, 8.56, 11.0], [-2.71, 4.45, 11.06], [0.9, 10.2, 11.18], [-2.7, 6.82, 11.88], [-0.9, 4.74, 12.66], [-0.94, 1.36, 13.37], [-0.94, 7.09, 13.5], [-2.63, 3.03, 13.53], [-0.87, 4.78, 15.14], [0.76, 8.87, 15.07], [-2.71, 6.37, 15.42], [-2.7, 2.98, 16.08], [-0.99, 0.95, 18.31], [-0.87, 5.77, 17.52], [-0.92, 3.27, 17.62], [-2.75, 7.31, 17.62], [0.36, 10.21, 31.41], [-4.64, 4.3, 30.65], [-0.65, 2.5, 30.66], [2.28, 6.08, 30.17], [-2.75, 11.6, 30.17], [-6.65, 5.2, 29.25], [-7.05, 15.21, 29.24], [-2.64, 3.4, 29.12], [-1.63, 11.1, 28.42], [-1.26, 1.14, 28.43], [-5.65, 12.93, 28.48], [2.79, 7.47, 27.59], [-5.68, 4.77, 27.59], [-3.68, 12.02, 26.77], [-7.63, 13.83, 26.77], [0.36, 10.21, 26.73], [-4.64, 4.31, 25.97], [-0.66, 2.49, 25.97], [-5.05, 14.29, 26.0], [2.16, 6.12, 25.14], [-2.65, 11.56, 25.14], [-6.66, 5.22, 24.3], [-7.05, 15.2, 24.31], [-2.65, 3.4, 24.28], [-1.61, 11.12, 23.51], [-1.27, 1.14, 23.5], [-5.64, 12.93, 23.6], [2.71, 7.52, 22.66], [-5.61, 4.76, 22.65], [-6.04, 6.58, 21.8], [-10.08, 8.39, 21.79], [-2.07, 4.74, 21.84], [-4.64, 4.28, 20.97], [-0.66, 2.52, 20.98], [-5.04, 14.27, 21.25], [1.99, 6.13, 20.26], [-2.58, 11.53, 20.14], [-6.64, 5.15, 19.33], [-7.19, 15.11, 19.59], [-5.75, 12.88, 19.09], [-2.04, 4.76, 31.41], [-3.43, 7.02, 30.65], [0.55, 5.22, 30.66], [-0.13, 0.64, 30.17], [-5.16, 6.16, 30.17], [-5.45, 7.92, 29.25], [-9.46, 9.76, 29.24], [-1.44, 6.13, 29.12], [-4.03, 5.66, 28.42], [-0.06, 3.86, 28.43], [-8.05, 7.48, 28.48], [0.39, 2.03, 27.59], [-4.48, 7.49, 27.59], [-6.08, 6.58, 26.77], [-10.03, 8.38, 26.77], [-2.04, 4.76, 26.73], [-3.44, 7.03, 25.97], [0.54, 5.22, 25.97], [-7.45, 8.85, 26.0], [-0.25, 0.68, 25.14], [-5.05, 6.12, 25.14], [-5.46, 7.94, 24.3], [-9.45, 9.75, 24.3], [-1.45, 6.12, 24.28], [-4.03, 5.66, 23.5], [-0.08, 3.85, 23.52], [-8.05, 7.49, 23.56], [0.3, 2.05, 22.65], [-4.39, 7.45, 22.66], [-4.82, 9.29, 21.9], [-8.87, 11.1, 21.89], [-0.84, 7.49, 21.86], [-3.36, 7.02, 21.01], [0.49, 5.2, 21.07], [-7.43, 8.92, 21.24], [-0.34, 0.73, 20.13], [-4.98, 6.1, 20.15], [-5.3, 8.04, 19.56], [-9.5, 9.83, 19.35], [-8.03, 7.56, 19.11], [-0.84, 7.48, 31.41], [-2.23, 9.74, 30.65], [1.75, 7.94, 30.66], [1.07, 3.36, 30.17], [-3.96, 8.88, 30.17], [-4.24, 10.64, 29.25], [-8.26, 12.48, 29.24], [-0.24, 8.85, 29.12], [-2.83, 8.38, 28.42], [1.14, 6.58, 28.43], [-6.85, 10.2, 28.48], [1.59, 4.75, 27.59], [-3.28, 10.21, 27.59], [-4.88, 9.3, 26.77], [-8.83, 11.1, 26.77], [-0.84, 7.49, 26.73], [-2.23, 9.75, 25.97], [1.75, 7.94, 25.97], [-6.25, 11.57, 26.0], [0.96, 3.4, 25.14], [-3.85, 8.84, 25.14], [-4.26, 10.66, 24.31], [-8.24, 12.47, 24.32], [-0.24, 8.85, 24.28], [-2.81, 8.38, 23.52], [1.13, 6.58, 23.52], [-6.85, 10.2, 23.61], [1.5, 4.77, 22.7], [-3.19, 10.2, 22.69], [-3.65, 12.02, 21.86], [-7.66, 13.83, 21.92], [0.38, 10.23, 21.83], [-2.16, 9.77, 21.05], [1.68, 7.93, 21.0], [-6.26, 11.53, 21.29], [0.88, 3.44, 20.17], [-3.63, 8.8, 20.2], [-4.22, 10.58, 19.61], [-8.28, 12.5, 19.65], [-6.75, 10.21, 18.94]], "relaxed_positions_A": [[-4.51, 12.52, 7.08], [-6.31, 8.37, 7.12], [-6.31, 14.11, 6.99], [-6.31, 10.74, 7.65], [-4.51, 8.65, 8.55], [-4.5, 13.4, 9.23], [-4.51, 10.95, 9.48], [-6.3, 14.97, 9.51], [-4.5, 8.56, 11.0], [-6.32, 12.61, 11.06], [-6.31, 10.2, 11.18], [-6.31, 14.99, 11.88], [-4.51, 12.91, 12.66], [-4.46, 9.55, 13.36], [-8.09, 7.13, 13.44], [-6.34, 11.2, 13.48], [-4.57, 12.96, 14.95], [-6.26, 8.85, 15.01], [-6.36, 14.63, 15.17], [-6.32, 11.2, 15.86], [-4.48, 9.16, 17.01], [-4.4, 14.0, 17.1], [-4.46, 11.58, 17.32], [-9.83, 7.51, 17.31], [-4.51, 4.35, 7.08], [-2.71, 8.37, 7.12], [-6.31, 5.94, 6.99], [-2.71, 10.74, 7.65], [-0.9, 8.65, 8.55], [-4.5, 5.23, 9.23], [-0.91, 10.95, 9.48], [-6.3, 6.8, 9.51], [-0.9, 8.56, 11.0], [-2.71, 12.61, 11.06], [-2.7, 10.2, 11.18], [-6.31, 6.82, 11.88], [-4.51, 4.74, 12.66], [-0.88, 9.53, 13.38], [-4.47, 7.15, 13.48], [-2.68, 11.16, 13.56], [-4.44, 4.74, 15.02], [-2.61, 8.82, 15.21], [-6.23, 6.36, 15.17], [-2.51, 11.22, 15.99], [-0.8, 9.16, 17.03], [-4.25, 5.7, 18.47], [-4.49, 3.42, 17.68], [-6.27, 7.42, 17.33], [-8.12, 12.52, 7.08], [-9.92, 8.37, 7.12], [0.9, 5.94, 6.99], [0.9, 2.58, 7.65], [-8.11, 8.65, 8.55], [-8.11, 13.4, 9.23], [-8.12, 10.95, 9.48], [0.91, 6.8, 9.51], [-8.11, 8.56, 11.0], [0.9, 4.45, 11.06], [-9.91, 10.2, 11.18], [0.9, 6.82, 11.88], [-8.11, 12.91, 12.66], [-8.12, 9.56, 13.31], [2.65, 7.16, 13.48], [0.88, 3.07, 13.49], [-8.14, 13.02, 15.05], [-9.91, 8.87, 14.9], [0.87, 6.48, 15.45], [0.68, 2.89, 15.95], [-8.16, 9.14, 16.6], [-8.08, 13.93, 17.46], [-8.21, 11.45, 17.32], [0.98, 7.46, 17.66], [-0.91, 4.35, 7.08], [0.9, 8.37, 7.12], [-2.71, 5.94, 6.99], [-2.71, 2.58, 7.65], [2.7, 8.65, 8.55], [-0.89, 5.23, 9.23], [-0.91, 2.79, 9.48], [-2.7, 6.8, 9.51], [2.71, 8.56, 11.0], [-2.71, 4.45, 11.06], [0.9, 10.2, 11.18], [-2.7, 6.82, 11.88], [-0.9, 4.74, 12.66], [-0.94, 1.39, 13.37], [-0.94, 7.09, 13.49], [-2.66, 3.04, 13.55], [-0.87, 4.79, 15.14], [0.76, 8.88, 15.09], [-2.71, 6.38, 15.45], [-2.72, 3.0, 16.11], [-1.13, 1.05, 18.47], [-0.88, 5.8, 17.62], [-0.91, 3.29, 17.64], [-2.79, 7.33, 17.64], [0.37, 10.22, 31.43], [-4.63, 4.31, 30.67], [-0.64, 2.52, 30.68], [2.28, 6.09, 30.19], [-2.75, 11.62, 30.19], [-6.64, 5.21, 29.27], [-7.05, 15.22, 29.26], [-2.63, 3.42, 29.14], [-1.62, 11.12, 28.44], [-1.25, 1.16, 28.45], [-5.64, 12.94, 28.5], [2.8, 7.49, 27.61], [-5.68, 4.79, 27.61], [-3.67, 12.04, 26.79], [-7.62, 13.84, 26.79], [0.37, 10.22, 26.75], [-4.63, 4.32, 25.99], [-0.65, 2.51, 25.99], [-5.04, 14.3, 26.02], [2.17, 6.14, 25.16], [-2.64, 11.58, 25.16], [-6.66, 5.23, 24.32], [-7.03, 15.21, 24.33], [-2.64, 3.42, 24.28], [-1.61, 11.13, 23.52], [-1.26, 1.15, 23.52], [-5.64, 12.94, 23.62], [2.73, 7.53, 22.68], [-5.62, 4.77, 22.66], [-6.04, 6.59, 21.84], [-10.06, 8.41, 21.83], [-2.06, 4.76, 21.78], [-4.65, 4.31, 20.96], [-0.65, 2.53, 20.99], [-5.05, 14.26, 21.24], [2.02, 6.15, 20.27], [-2.6, 11.55, 20.17], [-6.64, 5.19, 19.35], [-7.14, 15.11, 19.58], [-5.76, 12.89, 19.04], [-2.03, 4.78, 31.43], [-3.43, 7.03, 30.67], [0.56, 5.24, 30.68], [-0.12, 0.65, 30.19], [-5.15, 6.18, 30.19], [-5.44, 7.94, 29.27], [-9.45, 9.78, 29.26], [-1.43, 6.14, 29.14], [-4.03, 5.68, 28.44], [-0.05, 3.88, 28.45], [-8.05, 7.5, 28.5], [0.4, 2.04, 27.61], [-4.48, 7.51, 27.61], [-6.08, 6.6, 26.79], [-10.02, 8.4, 26.79], [-2.03, 4.78, 26.75], [-3.43, 7.04, 25.99], [0.55, 5.23, 25.99], [-7.45, 8.86, 26.02], [-0.24, 0.69, 25.16], [-5.05, 6.14, 25.16], [-5.46, 7.95, 24.32], [-9.44, 9.76, 24.32], [-1.44, 6.13, 24.27], [-4.03, 5.67, 23.51], [-0.07, 3.87, 23.53], [-8.05, 7.5, 23.58], [0.32, 2.06, 22.67], [-4.4, 7.47, 22.68], [-4.81, 9.3, 21.94], [-8.85, 11.13, 21.92], [-0.83, 7.5, 21.79], [-3.39, 7.04, 21.01], [0.52, 5.21, 21.07], [-7.43, 8.95, 21.25], [-0.29, 0.73, 20.18], [-5.0, 6.14, 20.19], [-5.33, 8.08, 19.57], [-9.52, 9.88, 19.34], [-8.05, 7.58, 19.12], [-0.83, 7.5, 31.43], [-2.22, 9.76, 30.67], [1.76, 7.96, 30.68], [1.08, 3.37, 30.19], [-3.95, 8.9, 30.19], [-4.24, 10.66, 29.27], [-8.25, 12.5, 29.26], [-0.23, 8.86, 29.14], [-2.82, 8.4, 28.44], [1.15, 6.6, 28.45], [-6.84, 10.22, 28.5], [1.6, 4.77, 27.61], [-3.27, 10.23, 27.61], [-4.87, 9.32, 26.79], [-8.82, 11.12, 26.79], [-0.83, 7.5, 26.75], [-2.23, 9.77, 25.99], [1.75, 7.95, 25.99], [-6.24, 11.58, 26.02], [0.96, 3.42, 25.16], [-3.84, 8.86, 25.16], [-4.25, 10.67, 24.34], [-8.24, 12.48, 24.35], [-0.24, 8.87, 24.27], [-2.8, 8.39, 23.54], [1.13, 6.6, 23.54], [-6.85, 10.22, 23.63], [1.52, 4.78, 22.72], [-3.2, 10.22, 22.71], [-3.66, 12.03, 21.89], [-7.66, 13.85, 21.96], [0.38, 10.24, 21.78], [-2.19, 9.8, 21.06], [1.72, 7.94, 21.0], [-6.25, 11.54, 21.28], [0.9, 3.46, 20.2], [-3.64, 8.83, 20.21], [-4.25, 10.59, 19.6], [-8.24, 12.52, 19.68], [-6.76, 10.21, 18.9]], "largest_force_eV_per_A": 0.049}, "notes_on_the_results": {"warnings": ["The joined cell has rearranged, moving an atom of Si in PtSi by 1.8 Å, and another search could end elsewhere."]}, "run_times": ["structure search with the learned potential PET-MAD and D3 (216 atoms): 608 s on 16 vCPUs (AMD EPYC).", "r²SCAN+rVV10 relaxation of a slab in our DFT code, 3 runs (96 to 216 atoms): 178 to 807 s each on 16 vCPUs (Intel Xeon).", "r²SCAN+rVV10 single point of a slab in our DFT code (216 atoms): 406 s on 60 vCPUs (Intel Xeon).", "r²SCAN+rVV10 single point of a slab in our DFT code, 2 runs (96 to 120 atoms): 142 to 351 s each on 16 vCPUs (Intel Xeon)."]}